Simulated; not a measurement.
{"formula": "VPd2Pt3", "space_group": "P2_1/m", "property": "relaxed structure and formation energy", "method": {"name": "r²SCAN", "program": "dft", "known_error": "On magnetic metals in our tests, it missed measured formation enthalpies by 0.08 eV per atom and volumes by 2% on average. Its competing phases and elements may have used any of our builds. Put on one zero, their energies agreed within 0.13 meV per atom in nine of ten, but about one magnetic run in fifty ended in another state."}, "notes": ["A learned potential took the relaxation's first steps, and DFT finished it. No distortion of lower symmetry was looked for, except any that an order of spins or orbitals brings, so the crystal may be unstable against one.", "The values with spin–orbit coupling rest on a further run, with no atom moved and the spins started along c. All the others leave it out.", "The hull is built from a list of measured and predicted phases of these elements, in the same method. Most of those were relaxed by a learned potential and then loosely by DFT, which in a few left the potential's cell as it was.", "In our tests the cohesive energies of 22 transition metals missed by 0.4 eV per atom on average, and a compound carries its elements' errors in proportion.", "The states at the Fermi level are averaged over about 0.1 eV.", "A label such as Pd1 counts that element's sites, in the structure's order.", "The formation energy is relative to bcc V, fcc Pd (ferromagnetic in r²SCAN, unlike the real metal; the moments lower that metal by about 10 meV per Pd atom) and fcc Pt.", "Our list of phases has no other structure of this formula, so none was compared.", "r²SCAN can give a metal moments that are too large, or that the real one lacks, and can choose the wrong order."], "structure": {"cell": {"a": 5.533, "b": 3.877, "c": 8.257, "beta": 90.35}, "sites": [["V", "2e", 0.1267, 0.25, 0.2545], ["Pd", "2e", 0.1217, 0.25, 0.9191], ["Pd", "2e", 0.6282, 0.25, 0.587], ["Pt", "2e", 0.119, 0.25, 0.5852], ["Pt", "2e", 0.6327, 0.25, 0.2482], ["Pt", "2e", 0.6322, 0.25, 0.9089]], "relaxed_in": "r²SCAN", "before_relaxation": {"source": "a calculated one from the Alexandria database", "space_group": "P2_1/m", "cell": {"a": 5.578, "b": 3.883, "c": 8.327, "beta": 90.08}, "sites": [["V", "2e", 0.1277, 0.25, 0.255], ["Pd", "2e", 0.1219, 0.25, 0.9188], ["Pd", "2e", 0.6276, 0.25, 0.5879], ["Pt", "2e", 0.1158, 0.25, 0.5866], ["Pt", "2e", 0.6324, 0.25, 0.2478], ["Pt", "2e", 0.6339, 0.25, 0.9072]]}}, "values": {"formation_energy_eV_per_atom": -0.344, "energy_above_hull_meV_per_atom": 14, "cohesive_energy_eV_per_atom": 5.33, "band_gap_eV": 0.0, "states_at_fermi_level_per_eV_per_atom": 0.88, "unenhanced_sommerfeld_coefficient_mJ_per_K2_per_mol_of_atoms": 2.07, "density_g_per_cm3": 15.92, "volume_Å3_per_atom": 14.76, "magnetic_order": "antiferromagnetic", "kind_of_order_is_decided_in_this_method": true, "net_moment_μB_per_formula_unit": 0.0, "formation_energy_with_spin_orbit_eV_per_atom": -0.335, "band_gap_with_spin_orbit_eV": 0.0, "states_at_fermi_level_with_spin_orbit_per_eV_per_atom": 0.9, "dimensions_of_bonding": 3, "is_polar": false, "nearest_neighbours_Å": {"Pd–Pt": 2.66, "V–Pd": 2.7, "V–Pt": 2.72}, "neighbours": {"V": "5 Pd (2 at 2.70 and 3 at 2.77 Å) and 7 Pt (4 at 2.72, 2 at 2.73 and 1 at 2.80 Å) [cuboctahedron]", "Pd1": "7 Pt at 2.71 to 2.83 Å, 2 Pd at 2.72 Å and 3 V at 2.77 Å [cuboctahedron]", "Pd2": "8 Pt at 2.66 to 2.82 Å, 2 V at 2.70 Å and 2 Pd at 2.79 Å [cuboctahedron]", "Pt1": "5 Pd at 2.72 to 2.82 Å, 3 V (2 at 2.72 and 1 at 2.73 Å) and 4 Pt (2 at 2.73 and 2 at 2.74 Å) [cuboctahedron]", "Pt2": "2 V at 2.73 and 2.80 Å, 5 Pt (2 at 2.74, 2 at 2.75 and 1 at 2.80 Å) and 5 Pd (2 at 2.74, 2 at 2.78 and 1 at 2.80 Å) [cuboctahedron]", "Pt3": "5 Pd at 2.66 to 2.83 Å, 2 V at 2.72 Å and 5 Pt (2 at 2.75, 1 at 2.80 and 2 at 2.86 Å) [cuboctahedron]"}, "shortest_distances_of_other_pairs_Å": {"V–V": 3.88}, "lowest_mixture_of_other_formulas": [{"formula": "VPd4Pt3", "space_group": "Immm", "share_of_atoms": 0.667, "formation_energy_eV_per_atom": -0.276, "structure_is_from": "Alexandria"}, {"formula": "VPt3", "space_group": "Pm-3m", "share_of_atoms": 0.333, "formation_energy_eV_per_atom": -0.524, "structure_is_from": "the Materials Project"}], "energy_above_that_mixture_meV_per_atom": 14}, "run_times": {"relaxation_and_ground_state": ["The learned potential PET-OMat, first guess at the structure, which DFT may not use (12 atoms): 10 s on 4 vCPUs (AMD EPYC).", "r²SCAN single point, 2 runs (12 atoms): 15 s (48 k-points, spin-polarised) and 17 s (240 k-points, light settings) on 4 vCPUs (AMD EPYC).", "r²SCAN single point, 16 runs (spin-polarised): from 15 s (12 atoms, 240 k-points, light settings) to 72 s (24 atoms, 240 k-points) on 16 vCPUs, summing to 8.9 min.", "r²SCAN relaxation, 2 runs (spin-polarised, 5 steps): 22 s (12 atoms, 210 k-points) and 68 s (24 atoms, 112 k-points) on 16 vCPUs.", "r²SCAN single point with band energies, 2 runs (24 atoms, 240 k-points, bands at 157 k-points, spin-polarised): 1.9 to 2.1 min each on 16 vCPUs (AMD EPYC).", "r²SCAN single point with density of states (24 atoms, 54 k-points, 432-point k-mesh for the density of states, spin-polarised): 88 s on 16 vCPUs (AMD EPYC).", "r²SCAN+SOC single point with density of states (24 atoms, 54 k-points, 432-point k-mesh for the density of states): 5.7 min on 16 vCPUs (AMD EPYC).", "Together these used 5.8 vCPU-hours."]}}